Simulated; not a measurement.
{"material": "amorphous SiO₂/largely crystalline HfO₂ with an oxide layer of 50% Ca and 50% Sn", "family": "dipole layers between amorphous silica and largely crystalline hafnia", "design": {"dopant": "Sn", "codopant": "Ca", "share": 50}, "added_cations_1e14_per_cm2": {"Ca": 3.63, "Sn": 3.63}, "method": "Learned potentials made this structure. NEP89 quenched the two films, and PET-MAD relaxed them, and then, with every mass set to 25 u, melted the middle of the stack at 5000 K, held it at 3200 K for 4.5 ps, cooled it to 1400 K in 9 ps and then to 100 K, and relaxed it. r²SCAN at 500 eV (PAW, Γ point, dipole correction) then relaxed it for up to 12 steps, towards 0.12 eV/Å. Atoms tagged 0 stayed where the potentials put them, and those tagged 2 moved as one body. The undoped stacks' and crystalline oxides' values were calculated beforehand in the DFT code, with the same PAW files. A threshold shift is the vacuum step of a blank, which is the same stack with a layer of HfO₂, less this stack's.", "check_against_measurements": "This method missed its check: for six elements, differences between mean shifts were 0.32 V off, where 0.25 was allowed and predicting no change gives 0.44. That supports a large change's direction, and not its size. The other quantities are unchecked. No measured shift was compared for Ca. No measured shift was compared for Sn.", "limits": "There is no silicon channel, gate metal or fixed charge, and the layer was put at the interface by hand. The potentials have no explicit long-range electrostatics. PET-MAD's energies favour large dipoles more than r²SCAN's do, so it probably exaggerates differences between layers. The slab's free faces can set its gap. The melt's height is fixed by an assumed volume for each oxide, which the added thickness mostly repeats.", "note": "This is one small glass. Its step scatters from glass to glass by 0.6 to 1.2 V, depending on the layer, so only the mean of many is a prediction. A state's shares are as the DFT code divides it among the atoms, and another division would give other shares.", "zero_of_the_shifts": "The blank only adds HfO₂ to HfO₂, which should shift nothing, yet its vacuum step lies 0.26 ± 0.05 V from that of the stack with no layer, for an unknown cause. So the zero of these shifts is unsure by about that much, and those from the blank were mostly more negative than the measured ones.", "threshold_shift_of_all_cells_V": {"mean": -0.522, "standard_error": 0.074, "cells": 123, "mean_from_the_stack_with_no_layer": -0.273}, "r2SCAN": {"vacuum_step_hafnia_less_silica_eV": -0.28, "slab_gap_eV": 2.859, "highest_filled_state_shares": {"Si": 0.0, "O": 0.95, "Hf": 0.04, "Sn": 0.01, "Ca": 0.0}, "lowest_empty_state_shares": {"Si": 0.05, "O": 0.6, "Hf": 0.04, "Sn": 0.29, "Ca": 0.01}, "threshold_shift_V": -0.571, "largest_force_left_eV_per_angstrom": 0.34, "dopants": {"Ca": {"effective_coordination_number": 4.95, "oxygen_bond_angstrom": 2.385, "share_of_its_oxygens_on_Si": 0.29, "share_of_its_oxygens_on_Hf": 0.76}, "Sn": {"effective_coordination_number": 4.65, "oxygen_bond_angstrom": 1.995, "share_of_its_oxygens_on_Si": 0.37, "share_of_its_oxygens_on_Hf": 0.74}}, "Si_O_Si_bridges": 40, "oxygens_on_one_Si": 16, "O_O_bonds": 0}, "structure_from_the_learned_potentials": {"cell_angstrom": [10.5, 10.5, 29.0], "elements": "Si O Si O O O O O O Si O O O O Si Si O Si O Si O O O O Si O Si Si O O Si O O Si Si Si O O O Si O Si O O O Si Si Si Si O O O O O O O O O O O Si Si O O Si O O Si O O O O O O O Hf Hf O O Hf O O O Hf O O Hf O Hf O O Hf O Hf O O Hf Hf O O Hf O O Hf O O O O Hf Hf Hf O O O O O Hf O Hf O O O O O O O O Hf Hf O O O Hf Hf Hf O O O O O O Hf Hf O O Sn Sn Sn O O O O O O Ca O O Ca O O O Ca Sn Ca", "tags": "00010100001101010001111001111001111101100101001000011001000111011110001111212111112121212121211111221211212122221112212222211211122122121222122211111111111111111111", "positions_angstrom": [[9.522, 5.212, 6.391], [1.116, 10.161, 7.601], [8.882, 2.516, 6.384], [0.812, 1.28, 15.683], [2.77, 6.05, 5.558], [7.727, 3.208, 12.204], [8.828, 3.955, 5.607], [6.67, 3.954, 8.957], [2.35, 8.626, 5.676], [1.227, 9.735, 6.011], [8.362, 8.257, 12.216], [9.479, 5.84, 12.753], [7.623, 1.512, 6.117], [4.169, 8.425, 9.905], [9.323, 7.994, 6.33], [3.263, 4.499, 9.13], [2.025, 3.406, 5.296], [4.542, 7.228, 8.841], [2.175, 1.933, 7.346], [9.983, 1.865, 15.033], [8.372, 1.14, 10.56], [0.716, 1.928, 9.416], [7.295, 4.704, 15.774], [5.944, 7.46, 8.023], [6.15, 8.318, 6.642], [2.634, 9.224, 11.854], [9.622, 7.202, 11.906], [10.4, 8.145, 9.342], [2.658, 0.148, 9.552], [8.635, 5.38, 7.758], [1.447, 2.0, 5.889], [7.072, 9.345, 10.302], [5.933, 2.08, 10.799], [6.761, 8.3, 11.531], [1.981, 8.099, 12.874], [0.502, 3.394, 10.112], [1.71, 0.561, 5.168], [4.145, 3.18, 9.429], [5.976, 8.937, 12.818], [3.375, 7.465, 6.126], [9.518, 6.581, 5.548], [7.286, 1.771, 11.609], [7.717, 8.217, 6.223], [4.175, 5.788, 9.521], [3.365, 7.484, 7.752], [2.111, 4.739, 6.272], [2.736, 9.148, 10.221], [8.258, 4.146, 8.733], [6.875, 0.624, 7.283], [3.033, 4.495, 7.567], [9.944, 7.774, 7.836], [7.005, 0.718, 12.762], [0.593, 3.361, 11.752], [5.924, 9.937, 6.735], [8.842, 2.826, 7.982], [9.744, 9.545, 9.85], [4.935, 7.755, 5.671], [0.576, 4.932, 6.77], [10.242, 9.147, 5.642], [1.486, 8.248, 9.652], [8.298, 10.243, 9.72], [5.67, 2.693, 9.343], [5.98, 1.523, 8.275], [9.737, 6.991, 10.305], [4.203, 2.858, 14.42], [9.449, 4.071, 9.959], [6.275, 6.842, 11.25], [1.67, 0.915, 8.499], [10.326, 1.927, 6.012], [8.086, 10.448, 8.128], [1.77, 4.382, 9.78], [4.464, 4.172, 13.522], [8.343, 0.806, 20.179], [4.865, 6.82, 15.441], [1.463, 4.706, 23.827], [2.673, 4.905, 16.885], [8.468, 6.151, 22.297], [3.322, 6.851, 17.692], [4.539, 4.361, 17.492], [6.543, 10.202, 19.554], [9.613, 5.64, 17.56], [4.972, 6.214, 20.173], [6.711, 2.316, 21.821], [10.102, 1.639, 19.677], [1.456, 2.263, 23.764], [4.434, 9.547, 15.158], [3.212, 3.558, 23.403], [7.804, 8.686, 19.498], [6.713, 3.565, 23.408], [1.449, 5.83, 15.505], [4.966, 9.957, 23.824], [4.637, 8.495, 16.798], [10.21, 7.558, 21.806], [3.22, 7.435, 19.645], [7.024, 10.31, 15.128], [4.825, 8.929, 19.586], [0.509, 7.616, 15.561], [10.449, 5.223, 19.274], [6.716, 10.285, 22.01], [8.469, 9.963, 23.822], [3.193, 0.158, 19.472], [3.216, 5.029, 22.012], [9.494, 0.818, 13.892], [6.85, 6.901, 19.573], [10.213, 10.284, 22.0], [2.545, 1.416, 18.087], [3.211, 2.308, 21.816], [6.206, 7.392, 17.662], [4.966, 0.9, 22.302], [10.216, 8.812, 23.39], [1.464, 0.897, 22.289], [10.205, 2.312, 21.81], [8.743, 2.163, 16.108], [2.728, 6.684, 12.769], [8.682, 6.17, 20.165], [8.464, 2.27, 23.773], [4.966, 6.148, 22.3], [1.44, 6.361, 20.12], [3.218, 8.811, 23.394], [6.726, 7.564, 21.815], [3.22, 7.557, 21.811], [3.218, 10.281, 22.003], [4.96, 4.709, 23.832], [1.421, 1.017, 20.282], [0.684, 8.664, 17.148], [1.466, 7.515, 23.759], [4.99, 1.037, 20.122], [8.37, 9.716, 13.836], [8.323, 4.046, 17.338], [8.476, 7.52, 23.772], [6.715, 5.036, 22.018], [9.298, 8.346, 14.846], [8.464, 0.904, 22.295], [1.465, 6.143, 22.293], [5.226, 0.162, 13.836], [4.959, 2.266, 23.777], [1.5, 4.383, 18.282], [4.971, 7.516, 23.77], [8.465, 4.714, 23.828], [10.215, 5.03, 22.008], [2.017, 9.014, 19.786], [6.721, 8.813, 23.4], [10.212, 3.56, 23.399], [1.467, 9.957, 23.814], [3.004, 3.421, 15.405], [9.432, 3.903, 12.661], [6.833, 1.281, 16.48], [5.838, 5.634, 16.709], [10.236, 0.312, 18.269], [0.405, 8.005, 12.404], [5.502, 2.011, 15.143], [3.192, 9.617, 17.57], [6.077, 10.299, 17.613], [9.537, 3.422, 19.04], [2.071, 4.637, 13.586], [10.257, 3.356, 14.367], [1.796, 8.58, 14.419], [4.986, 6.34, 13.116], [3.83, 1.552, 13.479], [6.972, 2.508, 17.993], [6.969, 5.062, 18.493], [5.492, 3.447, 19.45], [1.399, 0.088, 17.123], [10.217, 8.732, 19.673]]}, "structure_after_r2SCAN": {"cell_angstrom": [10.5, 10.5, 29.0], "elements": "Si O Si O O O O O O Si O O O O Si Si O Si O Si O O O O Si O Si Si O O Si O O Si Si Si O O O Si O Si O O O Si Si Si Si O O O O O O O O O O O Si Si O O Si O O Si O O O O O O O Hf Hf O O Hf O O O Hf O O Hf O Hf O O Hf O Hf O O Hf Hf O O Hf O O Hf O O O O Hf Hf Hf O O O O O Hf O Hf O O O O O O O O Hf Hf O O O Hf Hf Hf O O O O O O Hf Hf O O Sn Sn Sn O O O O O O Ca O O Ca O O O Ca Sn Ca", "tags": "00010100001101010001111001111001111101100101001000011001000111011110001111212111112121212121211111221211212122221112212222211211122122121222122211111111111111111111", "positions_angstrom": [[9.522, 5.212, 6.391], [1.116, 10.161, 7.601], [8.882, 2.516, 6.384], [0.958, 1.113, 15.539], [2.77, 6.05, 5.558], [7.772, 3.161, 12.253], [8.828, 3.955, 5.607], [6.67, 3.954, 8.957], [2.35, 8.626, 5.676], [1.227, 9.735, 6.011], [8.448, 8.113, 12.214], [9.673, 5.753, 12.738], [7.623, 1.512, 6.117], [4.166, 8.44, 9.892], [9.323, 7.994, 6.33], [3.261, 4.491, 9.129], [2.025, 3.406, 5.296], [4.542, 7.228, 8.841], [2.175, 1.933, 7.346], [10.122, 1.725, 14.943], [8.395, 1.165, 10.514], [0.675, 1.918, 9.354], [7.559, 4.97, 15.58], [5.944, 7.46, 8.023], [6.15, 8.318, 6.642], [2.673, 9.173, 11.916], [9.739, 7.133, 11.894], [10.426, 8.13, 9.344], [2.62, 0.146, 9.593], [8.635, 5.38, 7.758], [1.447, 2.0, 5.889], [7.142, 9.331, 10.346], [5.958, 2.102, 10.805], [6.877, 8.24, 11.549], [1.994, 8.057, 12.974], [0.499, 3.371, 10.069], [1.71, 0.561, 5.168], [4.148, 3.173, 9.416], [6.23, 8.85, 12.933], [3.375, 7.465, 6.126], [9.518, 6.581, 5.548], [7.313, 1.753, 11.592], [7.717, 8.217, 6.223], [4.16, 5.788, 9.523], [3.365, 7.484, 7.752], [2.111, 4.739, 6.272], [2.733, 9.14, 10.278], [8.258, 4.146, 8.733], [6.875, 0.624, 7.283], [3.033, 4.495, 7.567], [9.944, 7.774, 7.836], [7.029, 0.654, 12.69], [0.617, 3.247, 11.687], [5.924, 9.937, 6.735], [8.842, 2.826, 7.982], [9.769, 9.531, 9.849], [4.935, 7.755, 5.671], [0.576, 4.932, 6.77], [10.242, 9.147, 5.642], [1.508, 8.239, 9.654], [8.332, 10.243, 9.719], [5.676, 2.693, 9.346], [5.98, 1.523, 8.275], [9.808, 6.938, 10.287], [4.278, 2.858, 14.299], [9.448, 4.066, 9.953], [6.27, 6.852, 11.156], [1.67, 0.915, 8.499], [10.326, 1.927, 6.012], [8.086, 10.448, 8.128], [1.763, 4.366, 9.755], [4.454, 4.088, 13.277], [8.569, 1.169, 20.028], [4.741, 6.451, 15.314], [1.672, 5.141, 23.667], [2.852, 4.931, 16.859], [8.677, 6.586, 22.137], [3.316, 6.88, 17.592], [4.736, 4.461, 17.547], [6.718, 10.493, 19.556], [9.945, 6.058, 17.326], [5.174, 6.645, 19.996], [6.92, 2.75, 21.661], [10.346, 1.984, 19.523], [1.665, 2.698, 23.605], [4.371, 9.35, 14.845], [3.421, 3.994, 23.244], [7.96, 8.971, 19.201], [6.922, 4.0, 23.248], [1.524, 5.755, 15.518], [5.175, 10.392, 23.664], [4.455, 8.211, 16.433], [10.419, 7.993, 21.646], [3.379, 7.872, 19.474], [7.015, 10.361, 15.154], [4.995, 9.364, 19.673], [0.372, 7.416, 15.81], [10.67, 5.569, 19.135], [6.925, 10.72, 21.851], [8.678, 10.398, 23.662], [3.432, 0.507, 19.372], [3.425, 5.464, 21.852], [9.483, 0.663, 13.898], [7.045, 7.217, 19.338], [10.422, 10.72, 21.84], [2.832, 1.441, 17.76], [3.42, 2.743, 21.656], [6.148, 7.581, 17.386], [5.175, 1.335, 22.142], [10.425, 9.247, 23.23], [1.673, 1.332, 22.129], [10.414, 2.747, 21.65], [8.942, 2.218, 16.03], [2.748, 6.645, 12.767], [8.89, 6.539, 19.991], [8.673, 2.705, 23.613], [5.175, 6.583, 22.14], [1.622, 6.751, 19.954], [3.426, 9.246, 23.234], [6.935, 7.998, 21.655], [3.429, 7.992, 21.651], [3.427, 10.716, 21.843], [5.169, 5.144, 23.672], [1.7, 1.515, 20.101], [0.742, 8.694, 17.212], [1.674, 7.95, 23.599], [5.195, 1.474, 20.001], [8.331, 9.562, 13.893], [8.606, 4.251, 17.113], [8.685, 7.954, 23.612], [6.924, 5.471, 21.858], [9.244, 8.229, 14.94], [8.673, 1.339, 22.135], [1.674, 6.578, 22.133], [5.316, 0.164, 13.836], [5.168, 2.701, 23.618], [1.647, 4.513, 18.292], [5.18, 7.951, 23.61], [8.674, 5.149, 23.669], [10.424, 5.465, 21.848], [2.153, 9.44, 19.734], [6.93, 9.248, 23.24], [10.42, 3.994, 23.24], [1.676, 10.392, 23.654], [3.184, 3.458, 15.36], [9.509, 3.823, 12.624], [7.006, 1.51, 16.371], [6.016, 5.639, 16.627], [10.503, 0.565, 18.201], [0.458, 8.015, 12.38], [5.636, 2.107, 15.012], [3.4, 9.496, 17.572], [6.301, 10.821, 17.702], [9.69, 3.756, 18.847], [2.091, 4.629, 13.618], [10.42, 3.214, 14.26], [1.716, 8.382, 14.541], [4.968, 6.232, 12.958], [3.882, 1.488, 13.481], [7.167, 2.96, 17.703], [7.298, 5.407, 18.276], [5.858, 3.699, 19.468], [1.6, 0.036, 17.065], [10.342, 9.03, 19.543]]}, "run_times": ["melt and quench of 2 cells with the learned potential PET-MAD, 64 runs (164 atoms): 2,916 to 5,098 s each on 4 vCPUs (AMD EPYC, Intel Xeon).", "r²SCAN relaxation, 128 runs (164 atoms): 119 to 1,020 s each on 16 vCPUs (AMD EPYC, Intel Xeon).", "HSE06 single point, 2 runs (164 atoms): 821 to 843 s each on 16 vCPUs (Intel Xeon)."]}